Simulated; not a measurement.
{"formula": "C10H6Br2O2S3", "space_group": "P-1", "property": "Bader charges", "method": {"name": "r²SCAN+rVV10, with Bader's analysis of the density", "program": "our DFT code", "known_error": "In our tests on over 100 crystals, our DFT code's and VASP's mean charges of an element differed by 0.01 e in the median, and by about 0.3 e at most, in perchlorates, where our DFT code's match a calculation with all the electrons."}, "notes": ["Sites are numbered by element in the order of the structure's list, and are given only where an element's atoms differ by 0.05 e or more.", "A Bader charge is not an oxidation state: in a salt it's usually smaller, and in an alloy it also counts how the atoms share the space.", "Our own script averages the atoms' charges, and gives any maximum of the density on a bond between two like atoms of a non-metal or metalloid to those atoms.", "The remaining notes are on the crystal's structure and ground state.", "In a crystal of molecules, the gap in r²SCAN+rVV10 was typically 35 to 45% narrower than by G₀W₀ in our tests."], "structure": {"cell": {"a": 5.749, "b": 10.478, "c": 10.856, "alpha": 73.03, "beta": 88.05, "gamma": 79.47}, "sites": [["C", "2i", 0.0129, 0.2881, 0.1696], ["C", "2i", 0.0512, 0.4852, 0.7055], ["C", "2i", 0.0607, 0.7268, 0.6945], ["C", "2i", 0.0763, 0.2404, 0.8083], ["C", "2i", 0.0978, 0.6185, 0.643], ["C", "2i", 0.1297, 0.6866, 0.1623], ["C", "2i", 0.145, 0.5453, 0.2225], ["C", "2i", 0.1415, 0.8425, 0.613], ["C", "2i", 0.2393, 0.8194, 0.5033], ["C", "2i", 0.3514, 0.4376, 0.2202], ["H", "2i", 0.0152, 0.1952, 0.1427], ["H", "2i", 0.1044, 0.6279, 0.897], ["H", "2i", 0.1364, 0.936, 0.637], ["H", "2i", 0.2658, 0.7312, 0.1025], ["H", "2i", 0.3982, 0.3681, 0.3164], ["H", "2i", 0.5053, 0.4792, 0.176], ["O", "2i", 0.2879, 0.4071, 0.9904], ["O", "2i", 0.4831, 0.2074, 0.1628], ["S", "2i", 0.23, 0.6589, 0.4949], ["S", "2i", 0.2532, 0.3405, 0.7095], ["S", "2i", 0.3038, 0.329, 0.1251], ["Br", "2i", 0.1847, 0.0533, 0.8628], ["Br", "2i", 0.3754, 0.9387, 0.3702]], "relaxed_in": "r²SCAN+rVV10", "starting_structure": "a measured one from the Crystallography Open Database"}, "values": {"mean_charges_e": {"C": -0.11, "H": 0.11, "O": -1.38, "S": 1.07, "Br": 0.01}, "charges_of_unlike_sites_e": {"C1": -0.15, "C2": -0.2, "C3": 0.03, "C4": -0.29, "C5": -0.2, "C6": 0.04, "C7": 0.04, "C8": 0.06, "C9": -0.3, "C10": -0.15, "S1": 0.3, "S2": 0.33, "S3": 2.58}, "mean_basin_volumes_Å3": {"C": 10.1, "H": 6.0, "O": 18.3, "S": 18.7, "Br": 35.2}}, "ground_state": {"method": "r²SCAN+rVV10", "program": "our DFT code", "energy_above_hull_meV_per_atom": 294, "magnetic_order": "none"}, "notes_on_the_results": {"notes": ["The basins leave out 2% of the cell, where the density is under 0.001 electrons per bohr³."]}, "run_times": {"this_property": ["Our DFT code, r²SCAN+rVV10 single point with Bader charges (46 atoms, 72 k-points): 34 s on 16 vCPUs (AMD EPYC)."]}}